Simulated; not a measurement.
{"formula": "SrIr2Zn3", "space_group": "Cmcm", "property": "plasma frequency and Fermi velocity", "method": {"name": "r²SCAN", "program": "The DFT code and BoltzTraP2 26.3.1", "known_error": "In our tests on 28 metals, its plasma frequencies missed the measured ones by 13% in the median and were mostly too high, most of all in the magnets Fe and FeSn, at 1.7 and 2.6 times the measured."}, "notes": ["BoltzTraP2 interpolated the bands from 1088 irreducible k-points. The sums over the Fermi surface are at 300 K, without spin–orbit coupling. The plasma frequency is Drude's, unscreened. All electrons are taken to have one mean free path λ, which isn't calculated. Correlations that make electrons heavier are left out."], "structure": {"cell": {"a": 9.743, "b": 8.091, "c": 5.654}, "sites": [["Sr", "4c", 0, 0.1597, 0.25], ["Ir", "8e", 0.2866, 0, 0], ["Zn", "4c", 0, 0.5452, 0.25], ["Zn", "8g", 0.1985, 0.7659, 0.25]], "relaxed_in": "r²SCAN", "starting_structure": "a calculated one from the Open Quantum Materials Database"}, "values": {"plasma_frequency_eV": 3.26, "rms_fermi_velocity_1e5_m_per_s": 3.78, "resistivity_times_mean_free_path_1e-16_ohm_m2": 20.0, "lowest_plasma_frequency_eV": 2.24, "highest_plasma_frequency_eV": 4.06, "resistivity_times_mean_free_path_along_best_axis_1e-16_ohm_m2": 14.5, "resistivity_times_mean_free_path_along_worst_axis_1e-16_ohm_m2": 39.7}, "ground_state": {"method": "r²SCAN", "program": "dft", "energy_above_hull_meV_per_atom": 8, "magnetic_order": "none"}, "notes_on_the_results": {"notes": ["The plasma frequency is 4.06 eV along b, 3.20 along c and 2.24 along a, with a root mean square of 3.26. On their own k-mesh, these sums have 0.53 states per eV and atom at the Fermi level.", "The resistivity times λ is 14.5 × 10⁻¹⁶ Ω m² along b, 17.8 along c and 39.7 along a, with a harmonic mean of 20.0.", "The remaining notes are on the crystal's structure and ground state.", "The crystal lies 8 meV per atom above another structure of this formula, one built by analogy with a form of LaIr₂Zn₃, in space group P6/mmm."]}, "run_times": {"this_property": ["r²SCAN single point with band energies, 7 runs (12 atoms, 200 k-points): from 11 s (bands at 64 k-points) to 34 s (bands at 1,088 k-points) on 16 vCPUs, summing to 2.1 min.", "BoltzTraP2, band interpolation and Boltzmann transport, 4 runs (12 atoms, 9 bands): from 4 s (64 irreducible k-points) to 10 s (1,088 irreducible k-points) on 4 vCPUs (AMD EPYC), summing to 25 s.", "Together these used 36 vCPU-minutes."]}}